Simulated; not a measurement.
{"formula": "Tl3Sc(BO3)2", "space_group": "P-3m1", "property": "Bader charges", "method": {"name": "r²SCAN, with Bader's analysis of the density", "program": "our DFT code", "known_error": "In our tests on over 100 crystals, our DFT code's and VASP's mean charges of an element differed by 0.01 e in the median, and by about 0.3 e at most, in perchlorates, where our DFT code's match a calculation with all the electrons."}, "notes": ["A Bader charge is not an oxidation state: in a salt it's usually smaller, and in an alloy it also counts how the atoms share the space.", "Our own script averages the atoms' charges, and gives any maximum of the density on a bond between two like atoms of a non-metal or metalloid to those atoms.", "The values leave out spin–orbit coupling.", "The remaining notes are on the crystal's structure and ground state.", "The gap in r²SCAN is typically 20 to 30% too narrow, by our tests.", "With spin–orbit coupling a gap in r²SCAN is usually too narrow, so it needn't be nearer the real one than the gap without."], "values": {"mean_charges_e": {"Tl": 0.73, "Sc": 2.18, "B": 2.4, "O": -1.53}, "mean_basin_volumes_Å3": {"Tl": 26.7, "Sc": 8.3, "B": 1.6, "O": 14.5}}, "structure": {"cell": {"a": 5.307, "c": 7.316}, "sites": [["Tl", "1a", 0, 0, 0], ["Tl", "2d", "1/3", "2/3", 0.2143], ["Sc", "1b", 0, 0, 0.5], ["B", "2d", "1/3", "2/3", 0.6693], ["O", "6i", 0.1835, 0.8165, 0.6717]], "relaxed_in": "r²SCAN", "starting_structure": "a calculated one from the Alexandria database"}, "ground_state": {"method": "r²SCAN", "program": "our DFT code", "energy_above_hull_meV_per_atom": 17, "magnetic_order": "none"}, "run_times": {"this_property": ["Our DFT code, r²SCAN single point with Bader charges (12 atoms, 240 k-points): 29 s on 4 vCPUs (Intel Xeon)."]}}